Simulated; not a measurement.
{"formula": "CuGaTe2", "space_group": "R3m", "property": "lattice thermal conductivity", "of": {"temperature_K": 300}, "method": {"name": "the phonons' Boltzmann equation with three-phonon, four-phonon and isotope scattering but none by electrons, and wave-like tunnelling between branches, on forces from r²SCAN+rVV10", "program": "The DFT code, phono3py 4.13 and FourPhonon 1.3, with our own scripts for the force constants", "known_error": "In our test on six metals, against the lattice's part in published calculations that have the electrons' scattering, three came within 15% and three were about 2 to 4 times too high, and four carbides and nitrides that we checked for their high values were 4 to 9 times too high."}, "notes": ["The crystal is taken as perfectly ordered, and any mixing of its elements on one kind of site, as in a solid solution, would usually lower the conductivity, and greatly if their masses differ widely.", "The conductivity is a mean over directions, for the perfect lattice as it is at 0 K, whether or not that survives to this temperature.", "The force constants were fitted to the forces in 150 randomly displaced supercells, without the long-range forces of Born charges, which need a gap.", "The strongest bonds set the cubic forces' share, which says little of a loosely held atom.", "The carriers' medians are weighted by the heat that each mode carries, and that of the free path needn't be the product of the other two. These medians follow whichever modes still carry the heat, so more scattering can raise them.", "Branches are counted from the lowest at each wavevector.", "The phonons' mesh has 3,249 wavevectors, and a listed mode's share of the heat is that of all its equivalent wavevectors together. The modes nearest Γ also stand for the longer waves that the mesh misses, so their shares, and those of the lowest frequencies, depend on the mesh. The four-phonon rates are sampled at random, so the lifetime and share of a mode that is scattered mostly that way can be far off.", "Tunnelling between branches is in the conductivity, and is left out of the shares of the heat and of the medians.", "The grains' walls are taken to scatter every phonon. The values by axis within one grain include tunnelling.", "An element's sites are numbered in the order in which the structure lists them.", "The heat capacity and the diffusivity too are the vibrations' alone.", "The supercells' electrons are smeared by 0.2 eV, which weakens any anomaly that comes from the Fermi surface.", "Wavevectors q are in the reciprocal axes of the conventional cell.", "The values leave out spin–orbit coupling.", "The remaining notes are on the crystal's structure and ground state.", "r²SCAN+rVV10 puts Cu's and Ag's filled d levels too high, so such a compound's gap is typically 0.6 to 1.1 eV too narrow, and can close."], "structure": {"cell": {"a": 4.258, "c": 20.685}, "sites": [["Cu", "3a", 0, 0, 0], ["Ga", "3a", 0, 0, 0.4849], ["Te", "3a", 0, 0, 0.3617], ["Te", "3a", 0, 0, 0.8743]], "relaxed_in": "r²SCAN+rVV10", "starting_structure": "a calculated one from the Materials Project"}, "values": {"conductivity_W_per_m_K": 9.6, "conductivity_by_axis_W_per_m_K": {"a": 10, "b": 10, "c": 8.6}, "isotopically_pure_conductivity_W_per_m_K": 9.8, "conductivity_in_100_nm_grains_W_per_m_K": 4.8, "conductivity_by_axis_within_one_100_nm_grain_W_per_m_K": {"a": 5.2, "b": 5.2, "c": 4.1}, "frequency_below_which_heat_is_carried_in_100_nm_grains_cm-1": {"50%": 50, "90%": 92}, "percent_of_heat_by_the_lowest_three_branches_in_100_nm_grains": 65, "lattice_thermal_diffusivity_mm2_per_s": 6.5, "isochoric_heat_capacity_MJ_per_m3_K": 1.47, "heat_carriers": {"median_free_path_nm": 95, "median_speed_km_per_s": 1.9, "median_lifetime_ps": 54, "percent_of_heat_capacity_that_carries_half_the_heat": 1.6}, "frequency_below_which_heat_is_carried_cm-1": {"50%": 36, "90%": 71}, "percent_of_heat_by_frequency_cm-1": {"0 to 10": 11, "10 to 20": 12, "20 to 30": 17, "30 to 40": 17, "40 to 50": 14, "50 to 60": 10, "60 to 70": 8, "70 to 80": 3, "80 to 90": 2, "90 to 100": 2, "over 100": 4}, "percent_of_heat_by_branch": {"1": 32, "2": 29, "3": 18, "4": 9, "5": 10, "6": 2, "7 to 12": 1}, "modes_that_carry_the_most_heat": [{"branch": 2, "at": "q = (1/19, 0, 0)", "equivalent_wavevectors": 6, "frequency_cm-1": 9, "speed_km_per_s": 2.0, "lifetime_ps": 870, "percent_of_heat": 4.3}, {"branch": 1, "at": "q = (1/19, 0, 0)", "equivalent_wavevectors": 6, "frequency_cm-1": 9, "speed_km_per_s": 2.0, "lifetime_ps": 880, "percent_of_heat": 4.2}, {"branch": 3, "at": "q = (1/19, 0, 0)", "equivalent_wavevectors": 6, "frequency_cm-1": 18, "speed_km_per_s": 3.9, "lifetime_ps": 180, "percent_of_heat": 3.4}, {"branch": 3, "at": "q = (1/19, 0, 1/3)", "equivalent_wavevectors": 6, "frequency_cm-1": 26, "speed_km_per_s": 3.7, "lifetime_ps": 100, "percent_of_heat": 1.7}, {"branch": 3, "at": "q = (1/19, 1/19, 1/3)", "equivalent_wavevectors": 12, "frequency_cm-1": 37, "speed_km_per_s": 3.6, "lifetime_ps": 65, "percent_of_heat": 1.7}, {"branch": 3, "at": "q = (0, 1/19, 1/3)", "equivalent_wavevectors": 6, "frequency_cm-1": 28, "speed_km_per_s": 3.8, "lifetime_ps": 90, "percent_of_heat": 1.6}, {"branch": 1, "at": "q = (0, 1/19, 1/3)", "equivalent_wavevectors": 6, "frequency_cm-1": 11, "speed_km_per_s": 1.5, "lifetime_ps": 510, "percent_of_heat": 1.4}, {"branch": 3, "at": "q = (1/19, 1/19, 0)", "equivalent_wavevectors": 6, "frequency_cm-1": 31, "speed_km_per_s": 3.6, "lifetime_ps": 110, "percent_of_heat": 1.4}], "heat_capacity_weighted_anharmonic_linewidth_percent_of_frequency": 1.6, "cubic_forces_at_classical_thermal_displacements_percent_of_harmonic": 23, "four_phonon_percent_of_heat_carrying_phonons_scattering": 15, "tunnelling_percent_of_conductivity": 1}, "measured": ["Measured on CuGaTe2 (I-42d): thermal conductivity 5.5 W/(m K) (polycrystal, 97% dense, 300 K, absolute steady-state method).", "Measured on CuGaTe2 (chalcopyrite, I-42d): thermal conductivity 0.064 W/(cm K).", "Measured on CuGaTe2 (I-42d): thermal conductivity 8 W/(m K) (polycrystal, 295 K, laser flash with Dulong-Petit heat capacity)."], "ground_state": {"method": "r²SCAN+rVV10", "program": "dft", "energy_above_hull_meV_per_atom": 61, "magnetic_order": "none"}, "notes_on_the_results": {"notes": ["In r²SCAN+rVV10 the crystal has no gap, or one of under 0.1 eV. Heat that electrons carry, which is most of a good metal's, is left out, and so is their scattering of phonons. In our test, InAs, InSb and black phosphorus, whose calculated gaps are under 0.1 eV, came within 13% of their measured conductivities. Cu, TiC and θ-TaN came within 15% of the lattice's part in published calculations that have that scattering, but W was 4 times as high. Al was about 2 to 3.5 times as high as published even without it. TiN, HfN, TaC and NbC, which were checked for their high values, were 4 to 9 times as high as published lattice parts.", "The conductivity would be 19% higher without four-phonon scattering, and 2% lower in the relaxation-time approximation.", "Our own correction for the longest sound waves, which phono3py's mesh samples poorly, gives 10% of the conductivity.", "By the fitted force constants, the lowest optical mode at Γ is 39 cm⁻¹, moving the atoms mostly perpendicular to c, with 63% of its kinetic energy on Te (33% on Te1 and 30% on Te2), 19% on Ga and 18% on Cu; and the lowest mode of the waves that double the cell, at q = (0, 0, 3/2), is 31 cm⁻¹, moving the atoms mostly perpendicular to c, with 65% of its kinetic energy on Te (65% on Te1) and 35% on Cu. Under 40 cm⁻¹ the fit can be off by tens of cm⁻¹, and can hide a weak instability. A mode can be low because its atoms are heavy, so these shares needn't show which atom is held most loosely.", "A separate calculation of its harmonic spectrum, by frozen waves, found no imaginary mode at its own wavevectors.", "The remaining notes are on the crystal's structure and ground state.", "The crystal lies 61 meV per atom above another structure of this formula, a measured one (COD 1542204) in space group I-42d."]}, "run_times": {"this_property": ["Drawing of randomly displaced supercells: 1 s on 4 vCPUs (Intel Xeon).", "r²SCAN+rVV10 single point, 150 runs: from 9 s (16 atoms, 36 k-points) to 43 s (32 atoms, 60 k-points) on 16 vCPUs (AMD EPYC), summing to 48 min.", "r²SCAN+rVV10 single point, 4 runs (16 atoms, 3×3×3 k-mesh): 23 to 25 s each on 4 vCPUs (AMD EPYC), summing to 98 s.", "phono3py and FourPhonon, phonon Boltzmann transport with three-phonon scattering and randomly sampled four-phonon processes, after a fit of force constants to given forces (4 atoms, 3,249 three-phonon q-points): 2.1 min on 16 vCPUs (AMD EPYC).", "Together these used 13 vCPU-hours."]}}